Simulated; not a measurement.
{"formula": "Y2Ru3Al", "space_group": "R-3m", "property": "magnetic moments under pressure", "method": {"name": "r²SCAN, from cells of slightly less and more volume with the shape and atoms relaxed, at 0 K", "program": "dft", "known_error": "In our tests of r²SCAN on three strongly magnetic metals, the net moment's fall with pressure was within 12% of the measured one in two of them, but three times too small in YFe₂, and in 29 crystals whose d ln m/d ln V was 1 or more, another meta-GGA found no magnetic order in half, and typically differed by a factor of two in the rest."}, "notes": ["The remaining notes are on the crystal's structure and ground state.", "r²SCAN can give a metal moments that are too large, or that the real one lacks, and can choose the wrong order."], "caution": "The crystal's structure or ground state is in some doubt; see the notes after the results.", "structure": {"cell": {"a": 5.43, "c": 12.693}, "sites": [["Y", "6c", 0, 0, 0.3756], ["Ru", "9d", 0.5, 0, 0.5], ["Al", "3a", 0, 0, 0]], "relaxed_in": "r²SCAN", "starting_structure": "a calculated one from the Alexandria database"}, "values": {"log_moment_slope_with_log_volume": 2.07, "hydrostatic_bulk_modulus_GPa": 141}, "ground_state": {"method": "r²SCAN", "program": "dft", "energy_above_hull_meV_per_atom": 0, "magnetic_order": "ferromagnetic", "kind_of_order_is_decided_in_this_method": false}, "notes_on_the_results": {"notes": ["With 2% less and more volume (steps of 0.02 in ln V), and the shape and atoms relaxed, in the same magnetic order, the pressure changes by +2.94 and −2.70 GPa, which is a bulk modulus of 141 GPa. Each 1% of volume changes a by 0.29% and c by 0.42%.", "The integral of the spin density's size, which is 0.54 μB per atom, changes by −4.11% when squeezed and by +4.17% when stretched, so d ln m/d ln V is 2.07. The net moment changes by −0.060 and +0.061 μB per formula unit.", "The remaining notes are on the crystal's structure and ground state.", "The magnetic order is undecided, since the lowest states are too close to rank with confidence.", "The ground state leaves out spin–orbit coupling, which is strong on Ru, and can change or remove the moments, and with them the order and any gap."]}, "run_times": {"this_property": ["r²SCAN relaxation in a fixed cell, 7 runs (6 atoms, 1,024 k-points, spin-polarised): from 9 s (1 step) to 17 s (3 steps) on 16 vCPUs (AMD EPYC), summing to 90 s."]}}